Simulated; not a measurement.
{"property": "XPS core-level shifts at a defect", "host": "α-quartz SiO₂", "formula": "SiO2", "space_group": "P3_221", "defect": "an interstitial H next to an interstitial O", "symbol": "H_i–O_i(+1)", "charge": 1, "series": ["Core-level shifts of the host's atoms around an interstitial guest next to an interstitial O in α-quartz SiO₂"], "method": "Every value is calculated by DFT, and not measured, in the plane-wave PAW program VASP 6.6.1. The cell has 144 sites, on a lattice from r²SCAN in our DFT code, with one mean-value k-point, a cutoff of 410 eV and the PAW files H, O and Si_GW. The start is the lowest state of this charge in an earlier search of many sites, shapes and spins, in r²SCAN and HSE06. Its relaxation is in the meta-GGA r²SCAN, as a closed shell. That state's bonds, charges and core levels are used to choose at most three atoms, within 5.5 Å of the defect. On that structure, r²SCAN, the screened hybrid HSE06 and the GGA PBEsol give each one's binding energy as the difference of two total energies (ΔSCF), without and with a whole core hole. Its electron leaves the cell, the valence electrons relax, and the atoms and the other core electrons are held. The hole has no spin, and there is no spin–orbit coupling. Such an energy holds a constant of the PAW file, so only its shift is given, from a reference in the same supercell. Our own code aligns each cell with the perfect one by its far atoms' core levels, and takes out the potential of a charged defect's images, as Kumagai and Oba's point charges (Phys. Rev. B 89, 195205) in the crystal's calculated static permittivity. Bader charges are from critic2, with the smooth valence density summed in the whole density's basins, so they can differ from all-electron ones. The warm-ups start from neutral atoms' density, which in a charged cell draws a harmless warning from VASP's mixer (BRMIX).", "definitions": "A positive shift is to a higher binding energy. It's that between two peaks of one sample, with one Fermi level, in the limit of few defects. A defect that moves the Fermi level also moves all the peaks together, which isn't counted. A charged defect's own potential is counted, with no screening by free carriers or by a nearby defect of the other sign. The initial-state part is from the Kohn–Sham core level in the ground state, and the screening part is the rest, which is negative where the electrons screen the hole better than at the reference. The final state is the one that an SCF with a closed shell reached, and there are no satellites, widths or intensities. Few atoms lie beside a dilute defect, so a shift doesn't show that its peak could be seen. A small v is a vacancy.", "lab_check": "This method missed its lab check, whose mark was a mean miss of 25%. On 36 shifts of a host's atom with one or two known bonds changed, r²SCAN's mean miss was 0.63 eV, or 56% of the measured shifts' mean size (59% in HSE06 and 52% in PBEsol). Of the 34 that were measured at 0.3 eV or more, it gave 33 the right sign and 1 almost no shift, but it gave the smaller shift of Si–H in silicon the wrong sign. All are lines of O, C, Si, Ge or As, so no metal's line was checked, and none was measured at a lone defect in a bulk crystal. They are of the same bond at a surface, at an interface or in a film, where its strain, screening and charge differ. Our shift was too large in 13 of the 14 where our defect was charged (mostly O–H), and too small in 15 of the 22 where it was neutral. On 6 shifts between two forms of a guest, mostly in heavily doped or implanted samples, r²SCAN's mean miss was 2.55 eV (89%), with every sign right. Most of that miss is from two shifts in SiO₂ between forms of opposite charge, which it made about 2.5 times too large.", "known_error": "In our tests in r²SCAN, a cell about twice as large moved 35 shifts at 16 charged defects by a mean 0.02 eV (1.5% of their mean size) and at most 0.08, and 12 shifts at 6 neutral ones by a mean 0.04 eV (6%) and at most 0.15, at a deep defect in silicon. A cutoff of 600 eV with harder PAW files for the light elements moved 20 shifts by a mean 0.01 eV (0.7%). Like atoms' core levels in the perfect cells differ by up to 0.04 eV, and mostly by under 0.01, so a shift of under 0.1 eV means little. Searching 61 defects again, with three times the random moves, found a lower state at 7 of their 183 stable charges (4%).", "notes": ["H has no core level.", "In our tests on a few gas molecules, the frozen core of this PAW file for Si made Si 2p shifts about 10% larger than all-electron ΔSCF's in PySCF with bonds to F or Cl, and about 20% with bonds to O."], "lines": [{"line": "O 1s", "atom": "O1", "which": "an O that is bonded to H, and is part of the defect itself, on no site of O's own or sharing one", "neighbours_in_r²SCAN": "1 H at 1.00 Å and 1 O at 1.46 Å", "Bader_charge_in_r²SCAN_e": -0.61, "against": "the line of O in the perfect crystal", "no_value": {"r²SCAN": "With the core hole, the electrons didn't pass our tests of convergence."}}, {"line": "O 1s", "atom": "O3", "which": "of the O at and around the defect, the one with the largest initial-state shift, which is bonded to the defect's own O", "neighbours_in_r²SCAN": "1 O at 1.46 Å and 2 Si at 1.75 to 1.76 Å", "Bader_charge_in_r²SCAN_e": -0.99, "against": "the line of O in the perfect crystal", "note": "With the hole the lowest empty level lies only 0.08 eV in r²SCAN and 0.04 eV in PBEsol above the highest filled one, at this k-point, and the far atoms feel only part of the charge that they do of a hole in the perfect crystal (68% in r²SCAN and 53% in PBEsol). So some charge may have fallen towards that hole, or another final state may lie close by, and this shift is less sure.", "shift_eV": {"r²SCAN": 4.01, "HSE06": 4.25, "PBEsol": 3.87}, "agreement_between_methods": "The three methods agree on the sign. They span 0.38 eV, or 9% of their mean size.", "parts_in_r²SCAN_eV": {"initial_state": 4.75, "screening": -0.74}, "alignment_and_images_included_in_r²SCAN_eV": 0.77, "reference_sites_in_r²SCAN": [{"neighbours": "2 Si at 1.61 to 1.62 Å", "Bader_charge_e": -1.62}]}, {"line": "Si 2p", "atom": "Si6", "which": "of the Si at and around the defect, the one with the largest initial-state shift, which is on or near a site of its own, 2.5 Å from the nearest part of the defect", "neighbours_in_r²SCAN": "4 O at 1.58 to 1.76 Å", "Bader_charge_in_r²SCAN_e": 3.22, "against": "the line of Si in the perfect crystal", "shift_eV": {"r²SCAN": 1.66, "HSE06": 1.71, "PBEsol": 1.6}, "agreement_between_methods": "The three methods agree on the sign. They span 0.11 eV, or 7% of their mean size.", "parts_in_r²SCAN_eV": {"initial_state": 1.72, "screening": -0.06}, "alignment_and_images_included_in_r²SCAN_eV": 0.75, "reference_sites_in_r²SCAN": [{"neighbours": "4 O at 1.61 to 1.62 Å", "Bader_charge_e": 3.23}]}], "structure_in_r²SCAN": {"shape": "One O lies between the sites, with 1 H at 1.00 Å and 1 O at 1.46 Å. One H lies between the sites, with 1 O at 1.00 Å. Those two atoms are 1.00 Å apart.", "largest_force_eV_per_Å": 0.03, "triplet_above_the_closed_shell_at_this_structure_and_k_point_eV": 4.29, "nearest_and_most_shifted_atoms": {"columns": "atom, x, y and z (Å from the defect's middle), Bader charge (e), and initial-state shift (eV; O 1s and Si 2p) from its own site in the perfect crystal, or for one of the defect's own atoms from its reference", "rows": ["O1 0.243 0.371 -0.234 -0.61 +3.70", "H2 -0.242 -0.371 0.234 +0.69 –", "O3 1.564 0.359 0.395 -0.99 +4.75", "O4 -1.582 -1.254 0.582 -1.60 +1.38", "O5 -1.766 0.048 -1.674 -1.60 +0.90", "Si6 1.436 1.755 1.454 +3.22 +1.72", "Si7 -2.657 -0.629 -0.506 +3.23 +0.99", "Si8 2.589 -0.751 -0.490 +3.22 +1.68", "O9 0.377 -2.332 1.905 -1.62 +0.93", "Si10 -1.092 -2.645 1.300 +3.23 +0.95", "O11 1.579 -1.848 -1.045 -1.61 +1.30", "Si12 -1.142 1.400 -2.325 +3.23 +0.73", "O13 -1.085 2.546 -1.185 -1.61 +0.63", "O14 0.918 2.951 0.557 -1.61 +1.25", "O15 0.328 1.102 -2.925 -1.61 +0.62", "O16 0.419 1.227 2.560 -1.61 +1.29", "O17 2.929 1.909 1.970 -1.60 +1.29"]}, "primitive_cell_Å": ["4.9192 0.0000 0.0000", "-2.4596 4.2602 0.0000", "0.0000 0.0000 5.4160"], "supercell_matrix": [[-2, 1, 0], [-2, -3, 0], [2, 1, 2]], "nearest_image_Å": 13}, "run_times": ["r²SCAN relaxation in VASP, with core levels and a triplet's single point (146 atoms): 1,650 s on 16 vCPUs (AMD EPYC).", "r²SCAN relaxation of the perfect cell in VASP, with core levels and Bader charges (144 atoms): 271 s on 16 vCPUs (Intel Xeon).", "r²SCAN single point in VASP, and its Bader charges in critic2, 2 runs (144 to 146 atoms): 168 to 191 s each on 16 vCPUs (AMD EPYC).", "r²SCAN single points without a core hole and with each, in VASP, from a semilocal warm-up, 3 runs (144 to 146 atoms): 248 to 2,552 s each on 16 vCPUs (AMD EPYC, Intel Xeon).", "HSE06 single point without a core hole, in VASP, from a semilocal warm-up, 2 runs (144 to 146 atoms): 608 to 735 s each on 16 vCPUs (AMD EPYC).", "HSE06 single point with a core hole, in VASP, from a semilocal warm-up, 4 runs (144 to 146 atoms): 714 to 1,044 s each on 16 vCPUs (AMD EPYC).", "PBEsol single points without a core hole and with each, in VASP, from a semilocal warm-up, 3 runs (144 to 146 atoms): 152 to 553 s each on 16 vCPUs (AMD EPYC, Intel Xeon).", "PBEsol single point without a core hole, in VASP, from a semilocal warm-up (144 atoms): 74 s on 16 vCPUs (Intel Xeon)."]}